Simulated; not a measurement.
{"formula": "Sr3Ir2C", "space_group": "C2/c", "property": "relaxed structure and formation energy", "method": {"name": "r²SCAN", "program": "dft", "known_error": "On alloys and other crystals with few anions or none in our tests, it missed measured formation enthalpies by 0.05 eV per atom and volumes by 1.5% on average. Its competing phases and elements may have used any of our builds. Put on one zero, their energies agreed within 0.13 meV per atom in nine of ten, but about one magnetic run in fifty ended in another state."}, "notes": ["A learned potential took the relaxation's first steps, and DFT finished it. No distortion of lower symmetry was looked for, except any that an order of spins or orbitals brings, so the crystal may be unstable against one.", "The values with spin–orbit coupling rest on a further run, with no atom moved. All the others leave it out.", "The hull is built from a list of measured and predicted phases of these elements, in the same method. Most of those were relaxed by a learned potential and then loosely by DFT, which in a few left the potential's cell as it was.", "In our tests the cohesive energies of 22 transition metals missed by 0.4 eV per atom on average, and a compound carries its elements' errors in proportion.", "The states at the Fermi level are averaged over about 0.1 eV.", "A label such as Sr1 counts that element's sites, in the structure's order.", "Our list of phases has no other structure of this formula, so none was compared."], "values": {"formation_energy_eV_per_atom": -0.271, "energy_above_hull_meV_per_atom": 26, "cohesive_energy_eV_per_atom": 4.81, "band_gap_eV": 0.0, "states_at_fermi_level_per_eV_per_atom": 0.49, "unenhanced_sommerfeld_coefficient_mJ_per_K2_per_mol_of_atoms": 1.15, "density_g_per_cm3": 7.44, "volume_Å3_per_atom": 24.51, "magnetic_order": "none", "formation_energy_with_spin_orbit_eV_per_atom": -0.267, "band_gap_with_spin_orbit_eV": 0.0, "states_at_fermi_level_with_spin_orbit_per_eV_per_atom": 0.46, "dimensions_of_bonding": 3, "is_polar": false, "nearest_neighbours_Å": {"Ir–C": 1.89, "Sr–C": 2.84}, "neighbours": {"Sr1": "1 C at 2.87 Å and 6 Ir (2 at 3.06, 2 at 3.47 and 2 at 3.52 Å)", "Sr2": "2 C at 2.84 and 3.55 Å, 5 Ir at 3.13 to 3.56 Å and 2 Sr at 3.47 and 3.51 Å [1 more C at 4.12 Å]", "Ir": "1 C at 1.89 Å, 1 Ir at 2.73 Å (C–Ir–Ir 165°) and 8 Sr at 3.06 to 3.56 Å", "C": "2 Ir at 1.89 Å (174° apart) and 5 Sr (2 at 2.84, 1 at 2.87 and 2 at 3.55 Å)"}, "lowest_mixture_of_other_formulas": [{"formula": "SrIr", "space_group": "P6_3/mmc", "share_of_atoms": 0.55, "formation_energy_eV_per_atom": -0.361, "structure_is_by_analogy": true}, {"formula": "Sr3IrC4", "space_group": "C2/m", "share_of_atoms": 0.333, "formation_energy_eV_per_atom": -0.24, "structure_is_from": "Alexandria"}, {"formula": "Sr6Ir", "space_group": "Pnma", "share_of_atoms": 0.117, "formation_energy_eV_per_atom": -0.158, "structure_is_from": "Alexandria"}], "energy_above_that_mixture_meV_per_atom": 26}, "structure": {"cell": {"a": 9.406, "b": 8.826, "c": 7.206, "beta": 100.48}, "sites": [["Sr", "4e", 0, 0.1071, 0.25], ["Sr", "8f", 0.1728, 0.4292, 0.9889], ["Ir", "8f", 0.1608, 0.2296, 0.6273], ["C", "4e", 0, 0.7816, 0.25]], "relaxed_in": "r²SCAN", "before_relaxation": {"source": "a calculated one from the Alexandria database", "space_group": "C2/c", "cell": {"a": 9.492, "b": 8.855, "c": 7.288, "beta": 100.62}, "sites": [["Sr", "4e", 0, 0.1088, 0.25], ["Sr", "8f", 0.1732, 0.4307, 0.9867], ["Ir", "8f", 0.1604, 0.2297, 0.628], ["C", "4e", 0, 0.7824, 0.25]]}}, "notes_on_the_results": {"notes": ["The formation energy is relative to fcc Sr (ferromagnetic in r²SCAN, unlike the real metal; the moments lower that metal by about 8 meV per Sr atom), fcc Ir and graphite.", "No lower state came from starting with parallel spins."]}, "run_times": {"relaxation_and_ground_state": ["The learned potential PET-MAD, first guess at the structure, which DFT may not use (12 atoms): 19 s on 4 vCPUs (AMD EPYC).", "r²SCAN single point, 2 runs (12 atoms): 15 s (128 k-points, light settings) and 23 s (32 k-points, spin-polarised) on 4 vCPUs (AMD EPYC).", "r²SCAN single point, 3 runs (12 atoms): from 10 s (128 k-points, spin-polarised, light settings) to 13 s (320 k-points) on 16 vCPUs (AMD EPYC), summing to 34 s.", "r²SCAN relaxation, 2 runs (12 atoms): 18 s (147 k-points, 7 steps) and 23 s (320 k-points, 5 steps) on 16 vCPUs (AMD EPYC).", "r²SCAN single point with band energies (12 atoms, 180 k-points, bands at 232 k-points): 15 s on 16 vCPUs (AMD EPYC).", "r²SCAN single point with density of states (12 atoms, 75 k-points, 600-point k-mesh for the density of states): 17 s on 16 vCPUs (AMD EPYC).", "r²SCAN+SOC single point with density of states (12 atoms, 75 k-points, 600-point k-mesh for the density of states): 49 s on 16 vCPUs (AMD EPYC).", "Together these used 45 vCPU-minutes."]}}